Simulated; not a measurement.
{"formula": "Ce2BiI2", "space_group": "R-3m", "property": "magnetic ground state among collinear orders", "method": {"name": "r²SCAN+rVV10", "program": "dft", "known_error": "On compounds of Ce, Yb and the actinides in our tests, it told rightly whether a magnet has a net moment or is an antiferromagnet in 29 of 41, and gave moments to 30 of 43 that have no magnetic order. Its competing phases and elements may have used any of our builds. Put on one zero, their energies agreed within 0.13 meV per atom in nine of ten, but about one magnetic run in fifty ended in another state."}, "notes": ["The moments are spins alone, and a site's is that within a sphere whose radius is about 0.4 of its atom's shortest bond.", "The values with spin–orbit coupling rest on a further run, with no atom moved and the spins started along c. All the others leave it out. A small change in Ce's spin doesn't show that the coupling matters little.", "r²SCAN leaves the 4f electron of trivalent Ce at the Fermi level, which can make an insulator a metal. A partly filled 4f shell has several states in r²SCAN, and a calculation can end in one that is up to 0.1 eV per atom above the lowest.", "Without a U, r²SCAN+rVV10 can turn an insulating oxide or halide with moments into a metal.", "r²SCAN+rVV10 can give a metal moments that are too large, or that the real one lacks, and can choose the wrong order.", "The moment on Ce is the spin alone, without the orbital moment, which opposes the spin and is usually larger."], "caution": "Some of these results are doubtful; see the notes after them.", "structure": {"cell": {"a": 4.557, "c": 32.662}, "sites": [["Ce", "6c", 0, 0, 0.3895], ["Bi", "3a", 0, 0, 0], ["I", "6c", 0, 0, 0.2172]], "relaxed_in": "r²SCAN+rVV10", "starting_structure": "a calculated one from the Open Quantum Materials Database"}, "values": {"magnetic_order": "antiferromagnetic", "kind_of_order_is_decided_in_this_method": false, "net_moment_μB_per_formula_unit": 0.0, "site_moments_μB": {"Ce": [1.13, -1.13]}, "with_spin_orbit": {"sizes_of_spin_moments_μB": {"Ce": 1.13}}, "without_it_on_the_same_k_points": {"sizes_of_spin_moments_μB": {"Ce": 1.14}}, "list_of_orders": [{"order": "the ground state's order (spins opposed in half of the other Ce–Ce pairs at 4.54 Å, all of the bridged Ce–Ce pairs at 4.54 Å, half at 4.57 Å, all of the other Ce–Ce pairs at 4.59 Å, none of the Ce–Ce pairs at 6.43 Å and none at 7.22 Å)", "energy_meV_per_magnetic_atom": -23}, {"order": "spins opposed in all of the other Ce–Ce pairs at 4.54 Å, none of the bridged Ce–Ce pairs at 4.54 Å, none at 4.57 Å, all of the other Ce–Ce pairs at 4.59 Å, all of the Ce–Ce pairs at 6.43 Å and all at 7.22 Å", "energy_meV_per_magnetic_atom": -16.2}, {"order": "spins opposed in half of the other Ce–Ce pairs at 4.54 Å, all of the bridged Ce–Ce pairs at 4.54 Å, half at 4.57 Å, none of the other Ce–Ce pairs at 4.59 Å, all of the Ce–Ce pairs at 6.43 Å and none at 7.22 Å", "energy_meV_per_magnetic_atom": -15.6}, {"order": "parallel spins", "energy_meV_per_magnetic_atom": 0}]}, "ground_state": {"method": "r²SCAN+rVV10", "program": "dft", "energy_above_hull_meV_per_atom": 0}, "notes_on_the_results": {"notes": ["By their coarse meshes of k-points, the list's energies can be several meV off.", "The magnetic order is undecided, since the states that were compared may fill their orbitals differently. The values are for the one that ends lowest. Spins are opposed in 2/3 of the Ce–Ce pairs at 4.51 Å and in 2/3 at 4.56 Å. The spins form alternating (110) layers, 2.3 Å apart.", "This is the lowest state found from 22 collinear starts. The list's distances and energies, per Ce, are from rougher runs with fewer k-points, on one structure close to the final one. With the two compared states relaxed and with the full k-points, this state lies 120 meV per Ce below parallel spins. The list leaves out further states, from +3.2 up.", "This order ends lower than in the list, after a relaxation that strains the crystal by up to 1.0%.", "In our runs on such 4f spins, the parallel order and the best opposed one mostly lie within a few meV, so a difference this large probably comes from another filling of the 4f orbitals. So the order is in doubt.", "Parallel spins weren't found with it split alike, so the difference between the two isn't a coupling of spins alone."]}}